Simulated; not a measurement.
{"formula": "Sc4Bi3Te", "space_group": "Cmmm", "property": "orbital make-up of the electronic states", "method": {"name": "r²SCAN+rVV10, with Löwdin's projections of the states", "program": "our DFT code", "known_error": "In our tests on 61 crystals, our DFT code and VASP agreed within 0.05 eV on a centre and 1 point on a share nine times in ten, but another choice of orbitals often changes a share by 10 to 60% of itself, and typically moves a centre by 0.1 eV, or by 0.3 for an early metal's d and 0.7 for a metal's p."}, "notes": ["Our DFT code projects the states on free atoms' orbitals, made orthogonal by Löwdin's method, and our own script averages over energy, so counts and shares are approximate.", "A shell's centre is the mean energy of the middle 80% of its filled states, over all its element's atoms, and its marks are the means around their 10% and 90% points. Its count includes its share of the bonds, so a formally empty shell has one too.", "Energies are from the Fermi level, and states are counted down to −17 eV. A shell may have gaps between its marks, so its centre is a mean and needn't be a level. Weight in a distant band can pull a mark far out, and the centre too.", "Densities of states are of both spins, and are converged to about 5%, except beside narrow peaks and in dips. Those at the Fermi level are averaged over about 0.1 eV, so beside a steep edge they take in its tail.", "The rest of the states lies in shells that aren't named, such as most elements' outer s, or in no orbital, as between the atoms. Most metals' empty p shells aren't projected on, so their neighbours' counts and shares take in part of that weight.", "The d shell of Sc is wide enough to take in part of the neighbours' states, so its weight in the filled states and at the Fermi level can be too high.", "These states are calculated without spin–orbit coupling, which would split Bi 6p and Te 5p."], "structure": {"cell": {"a": 8.417, "b": 11.905, "c": 4.209}, "sites": [["Sc", "4g", 0.2523, 0, 0], ["Sc", "4j", 0, 0.2509, 0.5], ["Bi", "2c", 0.5, 0, 0.5], ["Bi", "4e", 0.25, 0.25, 0], ["Te", "2d", 0, 0, 0.5]], "relaxed_in": "r²SCAN+rVV10", "starting_structure": "a calculated one from the Alexandria database"}, "values": {"filled_shells": {"Sc 3d": {"electrons_per_atom": 1.8, "centre_eV": -2.59, "lower_mark_eV": null, "upper_mark_eV": -0.6}, "Bi 6s": {"electrons_per_atom": 1.7, "centre_eV": -11.45, "lower_mark_eV": -11.9, "upper_mark_eV": -10.5}, "Bi 6p": {"electrons_per_atom": 4.0, "centre_eV": -2.92, "lower_mark_eV": -4.7, "upper_mark_eV": -1.7}, "Te 5s": {"electrons_per_atom": 1.7, "centre_eV": -12.71, "lower_mark_eV": -13.0, "upper_mark_eV": -11.6}, "Te 5p": {"electrons_per_atom": 4.7, "centre_eV": -4.39, "lower_mark_eV": -5.4, "upper_mark_eV": -2.7}}, "states_at_the_fermi_level_per_eV_per_atom": 0.31, "mean_states_per_eV_per_atom_in_ranges_from_the_fermi_level": {"−1.5 to 0 eV": 0.19, "−0.3 to 0 eV": 0.26, "0 to 0.3 eV": 0.47, "0 to 1.5 eV": 1.45}, "shares_at_the_fermi_level_percent": {"Sc 3d": 84, "Bi 6p": 8, "Te 5p": 2, "the rest": 6}, "states_at_the_fermi_level_per_eV_per_atom_of_its_element": {"Sc 3d": 0.53, "Bi 6s": 0.002, "Bi 6p": 0.064, "Te 5s": 0.003, "Te 5p": 0.048}}, "ground_state": {"method": "r²SCAN+rVV10", "program": "our DFT code", "energy_above_hull_meV_per_atom": 13, "magnetic_order": "none"}, "notes_on_the_results": {"notes": ["Part of Sc 3d lies far down, among the s bands, which pull its lower mark down to −6.9 eV, so that isn't given as a value.", "Within 1.5 eV of the Fermi level the density of states, per eV and atom and averaged over about 0.1 eV, is highest (3.11) at the upper end of that range. Within 1.5 eV of the Fermi level it is lowest (0.11) at −0.80 eV."]}, "run_times": {"this_property": ["Our DFT code, r²SCAN+rVV10 single point with density of states (8 atoms, 225 k-points, 1,600-point k-mesh for the density of states): 27 s on 16 vCPUs (AMD EPYC)."]}}